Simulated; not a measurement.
{"formula": "C16H11Cl3O5", "space_group": "P-1", "property": "relaxed structure and formation energy", "method": {"name": "r²SCAN+rVV10", "program": "dft", "known_error": "On molecular and organic crystals with hydrogen in our tests, none with a Hubbard U, it put 14 formation energies 0.1 eV per atom below their measured enthalpies, and made volumes 5% too small, on average. Its competing phases and elements may have used any of our builds. Put on one zero, their energies agreed within 0.13 meV per atom in nine of ten, but about one magnetic run in fifty ended in another state."}, "notes": ["The hull is built from a list of measured and predicted phases of these elements, in the same method. Most of those were relaxed by a learned potential and then loosely by DFT, which in a few left the potential's cell as it was.", "The formation energy leaves out zero-point energy, which matters with so much hydrogen.", "The cohesive energy is relative to free atoms, and not to free molecules.", "An organic compound can lie far above the hull and still keep, since its bonds change only over high barriers.", "The groups are judged by their atoms' distances, and leave out bonds to metals.", "A label such as C1 counts that element's sites, in the structure's order.", "The formation energy is relative to graphite, H₂ molecules, O₂ molecules and Cl₂ molecules.", "Our list of phases has no other structure of this formula, so none was compared."], "caution": "Some of these results are doubtful; see the notes after them.", "structure": {"cell": {"a": 6.922, "b": 7.966, "c": 14.288, "alpha": 74.59, "beta": 80.69, "gamma": 88.94}, "sites": [["C", "2i", 0.0145, 0.1977, 0.3503], ["C", "2i", 0.0104, 0.7256, 0.4617], ["C", "2i", 0.0222, 0.6898, 0.369], ["C", "2i", 0.0253, 0.1578, 0.261], ["C", "2i", 0.1222, 0.849, 0.889], ["C", "2i", 0.1279, 0.8021, 0.7939], ["C", "2i", 0.1283, 0.2643, 0.6862], ["C", "2i", 0.15, 0.7173, 0.613], ["C", "2i", 0.1577, 0.1917, 0.5033], ["C", "2i", 0.166, 0.6787, 0.5186], ["C", "2i", 0.1742, 0.1467, 0.4082], ["C", "2i", 0.2894, 0.7181, 0.7584], ["C", "2i", 0.2926, 0.184, 0.6497], ["C", "2i", 0.301, 0.6721, 0.67], ["C", "2i", 0.3076, 0.1487, 0.5577], ["C", "2i", 0.4536, 0.6858, 0.138], ["H", "2i", -0.005, 0.062, 0.0994], ["H", "2i", 0.1162, 0.2917, 0.7572], ["H", "2i", 0.1529, 0.0919, 0.235], ["H", "2i", 0.261, 0.9102, 0.8908], ["H", "2i", 0.1013, 0.732, 0.9509], ["H", "2i", 0.2663, 0.5875, 0.3816], ["H", "2i", 0.4111, 0.6876, 0.7987], ["H", "2i", 0.4369, 0.0877, 0.53], ["H", "2i", 0.4597, 0.6485, 0.2161], ["H", "2i", 0.4428, 0.5692, 0.5771], ["H", "2i", 0.4666, 0.927, 0.324], ["O", "2i", 0.1757, 0.6099, 0.3325], ["O", "2i", 0.3157, 0.0656, 0.3806], ["O", "2i", 0.3163, 0.6038, 0.4868], ["O", "2i", 0.4341, 0.142, 0.705], ["O", "2i", 0.4574, 0.5851, 0.6424], ["Cl", "2i", 0.3198, 0.5232, 0.1103], ["Cl", "2i", 0.3016, 0.2939, 0.9264], ["Cl", "2i", 0.3359, 0.8874, 0.1097]], "relaxed_in": "r²SCAN+rVV10", "before_relaxation": {"source": "a measured one from the Crystallography Open Database", "space_group": "P-1", "cell": {"a": 6.966, "b": 8.062, "c": 14.632, "alpha": 75.68, "beta": 81.53, "gamma": 88.53}, "sites": [["C", "2i", 0.01, 0.1971, 0.3546], ["C", "2i", 0.0105, 0.7242, 0.4609], ["C", "2i", 0.02, 0.6876, 0.3708], ["C", "2i", 0.0219, 0.1586, 0.2674], ["C", "2i", 0.1194, 0.8453, 0.882], ["C", "2i", 0.1297, 0.7998, 0.7881], ["C", "2i", 0.1318, 0.2673, 0.6827], ["C", "2i", 0.1539, 0.7175, 0.6099], ["C", "2i", 0.1556, 0.1915, 0.5053], ["C", "2i", 0.1685, 0.6781, 0.517], ["C", "2i", 0.1703, 0.146, 0.4118], ["C", "2i", 0.2913, 0.7166, 0.7535], ["C", "2i", 0.2926, 0.1857, 0.6475], ["C", "2i", 0.3032, 0.6736, 0.6661], ["C", "2i", 0.3054, 0.1484, 0.5586], ["C", "2i", 0.4412, 0.6884, 0.1397], ["H", "2i", 0.0133, 0.1737, 0.0838], ["H", "2i", 0.1248, 0.2925, 0.7432], ["H", "2i", 0.134, 0.1033, 0.2443], ["H", "2i", 0.1557, 0.966, 0.8711], ["H", "2i", 0.2089, 0.7734, 0.9202], ["H", "2i", 0.25, 0.587, 0.377], ["H", "2i", 0.395, 0.6885, 0.7899], ["H", "2i", 0.4171, 0.0933, 0.5349], ["H", "2i", 0.4432, 0.6572, 0.2101], ["H", "2i", 0.451, 0.576, 0.584], ["H", "2i", 0.498, 0.912, 0.326], ["O", "2i", 0.1718, 0.6071, 0.3333], ["O", "2i", 0.3093, 0.0636, 0.3853], ["O", "2i", 0.316, 0.6036, 0.4864], ["O", "2i", 0.4355, 0.1435, 0.7028], ["O", "2i", 0.4621, 0.5866, 0.64], ["Cl", "2i", 0.3117, 0.5281, 0.1103], ["Cl", "2i", 0.3172, 0.2977, 0.919], ["Cl", "2i", 0.3247, 0.8865, 0.1087]]}}, "values": {"formation_energy_eV_per_atom": -0.335, "energy_above_hull_meV_per_atom": 233, "cohesive_energy_eV_per_atom": 5.11, "band_gap_eV": 1.58, "gap_is_direct": false, "least_direct_gap_eV": 1.75, "density_g_per_cm3": 1.73, "volume_Å3_per_atom": 10.7, "magnetic_order": "none", "covalent_groups_of_non_metals_per_formula_unit": {"C15H10O5": 1, "CHCl3": 1}, "dimensions_of_bonding": 0, "is_polar": false, "nearest_neighbours_Å": {"H–O": 0.98, "C–H": 1.08, "C–O": 1.23, "C–C": 1.38, "C–Cl": 1.77}, "neighbours": {"C1, C2, C6, C8 and C9": "3 C at 1.38 to 1.50 Å", "C3, C10, C11, C13 and C14": "1 O at 1.23 to 1.34 Å and 2 C at 1.39 to 1.48 Å", "C4, C7, C12 and C15": "1 H at 1.08 Å and 2 C at 1.38 to 1.40 Å (C–C–C 120 to 121°)", "C5": "3 H at 1.09 Å and 1 C at 1.50 Å", "C16": "1 H at 1.08 Å and 3 Cl (2 at 1.77 and 1 at 1.78 Å)", "H1, H2, H3, H4, H5, H7, H8 and H9": "1 C at 1.08 to 1.09 Å", "H6 and H10": "1 O at 0.99 to 1.00 Å, facing 1 O at 1.63 to 1.64 Å (O–H···O 148 to 149°)", "H11": "1 O at 0.98 Å, facing 1 O at 1.77 Å (O–H···O 172°)", "O1, O4 and O5": "1 H at 0.98 to 1.00 Å and 1 C at 1.33 to 1.34 Å", "O2 and O3": "1 C at 1.23 to 1.27 Å", "Cl1, Cl2 and Cl3": "1 C at 1.77 to 1.78 Å"}, "lowest_mixture_of_other_formulas": [{"formula": "C", "share_of_atoms": 0.443}, {"formula": "(H3O)Cl", "space_group": "R3m", "share_of_atoms": 0.357, "formation_energy_eV_per_atom": -0.969, "structure_is_from": "the Materials Project"}, {"formula": "(H3O)Cl·2H2O", "space_group": "Cc", "share_of_atoms": 0.157, "formation_energy_eV_per_atom": -1.036, "structure_is_from": "the Materials Project"}, {"formula": "CO2", "space_group": "Pa-3", "share_of_atoms": 0.043, "formation_energy_eV_per_atom": -1.384, "structure_is_from": "the Materials Project"}], "energy_above_that_mixture_meV_per_atom": 233}, "measured": ["Measured at 170 K: a = 6.966 Å, b = 8.062 Å, c = 14.632 Å, α = 75.68°, β = 81.53° and γ = 88.53° (Li et al., Journal of Materials Chemistry C, 2017; COD 7236783). The relaxed volume is 4.8% smaller. In the measured cell, the relaxed fractional coordinates put every atom but H within 0.14 Å of its measured place, and every H within 0.90 Å. A measured place of H is often rough, above all where it was found with X-rays, which hardly see H and put it too near the atom that it is bonded to."], "notes_on_the_results": {"notes": ["DFT reaches this structure both by itself and after a learned potential has taken the relaxation's first steps. No distortion of lower symmetry was looked for, except any that an order of spins or orbitals brings, so the crystal may be unstable against one.", "The strongest bonds, judged by their lengths, form separate C₁₅H₁₀O₅ and CHCl₃ groups, and the shortest contact between those is H–O at 1.77 Å. That joins two of one kind of part, and not parts of different kinds. Between atoms other than H it is O–O at 2.74 Å.", "No moments survive from a start with parallel spins.", "The band gap is indirect, from the zone-boundary point k = (0.5, 0, 0.5) to the zone-boundary point k = (0, 0.5, 0). The least direct gap lies at the zone-boundary point k = (0, 0.5, 0.5). Here k is in the reciprocal axes of the conventional cell.", "In our tests on crystals of molecules, so narrow a gap in r²SCAN+rVV10 was typically 25 to 40% narrower than HSE06's, which may itself be too narrow."]}, "run_times": {"relaxation_and_ground_state": ["The learned potential PET-MAD, first guess at the structure, which DFT may not use (70 atoms): 70 s on 4 vCPUs (AMD EPYC).", "r²SCAN+rVV10 single point, 2 runs (70 atoms, 18 k-points, spin-polarised): 17 to 34 s each on 16 vCPUs.", "r²SCAN+rVV10 relaxation, 5 runs (70 atoms): from 20 s (12 k-points, 11 steps) to 2.8 min (18 k-points, 19 steps) on 16 vCPUs, summing to 7.3 min.", "r²SCAN+rVV10 single point with band energies, 3 runs (70 atoms, 18 k-points): from 22 s (bands at 15 k-points) to 57 s (bands at 94 k-points) on 16 vCPUs (Intel Xeon), summing to 2.1 min.", "Together these used 2.8 vCPU-hours."]}}